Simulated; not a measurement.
{"formula": "V5O12", "space_group": "P1", "property": "orbital make-up of the electronic states", "method": {"name": "r²SCAN+U (U = 1 eV on V), with Löwdin's projections of the states", "program": "our DFT code", "known_error": "In our tests on eleven compounds of Cr to Ni, VASP's U, which acts on other orbitals than our DFT code's, gave the d states 1 to 9 points more of the valence edge, in one made the lowest empty state another band's, and moved the d states' centre up by up to 0.4 eV and the anion's p down by up to 0.6 in the five where those were compared, while another choice of orbitals often changes a share by 10 to 60% of itself."}, "notes": ["Our DFT code projects the states on free atoms' orbitals, made orthogonal by Löwdin's method, and our own script averages over energy, so counts and shares are approximate.", "A shell's centre is the mean energy of the middle 80% of its filled states, over all its element's atoms, and its marks are the means around their 10% and 90% points. Its count includes its share of the bonds, so a formally empty shell has one too.", "What a shell has below the lowest energy that is counted, as in the 2s bands of N, O and F, is left out, so its count can be short.", "Energies are from the valence-band top, and states are counted down to −12 eV. A shell may have gaps between its marks, so its centre is a mean and needn't be a level. Weight in a distant band can pull a mark far out, and the centre too.", "The U lowers the filled states of the shell that it acts on and raises the empty ones, so these figures depend on its size.", "The shares of the highest filled and the lowest empty state are means over any states that are degenerate with them. Those within 0.3 eV can differ, since a flatter band nearby can outweigh that state.", "The rest of the states lies in shells that aren't named, such as most elements' outer s, or in no orbital, as between the atoms. Most metals' empty p shells aren't projected on, so their neighbours' counts and shares take in part of that weight.", "The remaining notes are on the crystal's structure and ground state.", "r²SCAN+U can choose the wrong magnetic order, or give one to a crystal that really has none.", "A U can give moments to a compound with one d electron that really has none, as it does the metal SrVO₃, and VO₂, whose ions really pair."], "caution": "The crystal's structure or ground state is in some doubt; see the notes after the results.", "values": {"filled_shells": {"V 3d": {"electrons_per_atom": 2.9, "centre_eV": -4.49, "lower_mark_eV": -6.1, "upper_mark_eV": -1.8}, "O 2p": {"electrons_per_atom": 4.7, "centre_eV": -3.77, "lower_mark_eV": -5.9, "upper_mark_eV": -1.8}}, "shares_within_0.3_eV_of_the_valence_band_top_percent": {"V 3d": 81, "O 2p": 18, "the rest": 1}, "shares_within_0.3_eV_of_the_conduction_band_bottom_percent": {"V 3d": 81, "O 2p": 16, "the rest": 3}, "shares_of_the_highest_filled_state_percent": {"V 3d": 73, "O 2p": 26, "the rest": 1}, "shares_of_the_lowest_empty_state_percent": {"V 3d": 83, "O 2p": 15, "the rest": 2}, "other_spins_edge_below_the_valence_band_top_eV": 1.42, "other_spins_edge_above_the_conduction_band_bottom_eV": 0.1, "top_and_bottom_have_opposite_spins": false}, "structure": {"cell": {"a": 4.881, "b": 5.249, "c": 7.34, "alpha": 97.12, "beta": 90.06, "gamma": 91.31}, "sites": [["V", "1a", 0, 0, 0], ["V", "1a", 0.0229, 0.4287, 0.2923], ["V", "1a", 0.479, 0.9026, 0.7592], ["V", "1a", 0.5374, 0.8991, 0.293], ["V", "1a", 0.9678, 0.4048, 0.7535], ["O", "1a", 0.106, 0.3676, 0.5431], ["O", "1a", 0.1688, 0.7081, 0.8604], ["O", "1a", 0.1849, 0.0233, 0.1988], ["O", "1a", 0.3008, 0.1649, 0.8542], ["O", "1a", 0.3223, 0.5507, 0.2442], ["O", "1a", 0.3928, 0.8805, 0.5426], ["O", "1a", 0.6821, 0.8615, 0.037], ["O", "1a", 0.6824, 0.5531, 0.7288], ["O", "1a", 0.6885, 0.1776, 0.3459], ["O", "1a", 0.8132, 0.0619, 0.7523], ["O", "1a", 0.831, 0.6831, 0.3445], ["O", "1a", 0.9073, 0.3363, 0.046]], "relaxed_in": "r²SCAN+U (U = 1 eV on V)", "starting_structure": "a calculated one from the Alexandria database"}, "ground_state": {"method": "r²SCAN+U", "program": "our DFT code", "energy_above_hull_meV_per_atom": 67, "magnetic_order": "ferromagnetic", "kind_of_order_is_decided_in_this_method": false}, "notes_on_the_results": {"notes": ["The remaining notes are on the crystal's structure and ground state.", "Another structure of this formula, one from the Materials Project in space group P2_1/c, lies 39 meV per atom below the crystal.", "The magnetic order is undecided, since the lowest states are too close to rank with confidence.", "The gap depends on the order: in r²SCAN+U and on the same k-points, another state, with opposed spins and no net moment, has a gap that is 0.10 eV wider.", "The electrons with a U may settle in several states, and this is the lowest that a search found in this cell."]}, "run_times": {"this_property": ["Our DFT code, r²SCAN+U single point with density of states (17 atoms, 100 k-points, 1,056-point k-mesh for the density of states, spin-polarised): 2.6 min on 16 vCPUs (AMD EPYC)."]}}